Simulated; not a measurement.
{"formula": "Mg3Pt4Ge4", "space_group": "Immm", "property": "plasma frequency and Fermi velocity", "method": {"name": "r²SCAN", "program": "The DFT code and BoltzTraP2 26.3.1", "known_error": "In our tests on 28 metals, its plasma frequencies missed the measured ones by 13% in the median and were mostly too high, most of all in the magnets Fe and FeSn, at 1.7 and 2.6 times the measured."}, "notes": ["BoltzTraP2 interpolated the bands from 3875 irreducible k-points. The sums over the Fermi surface are at 300 K, without spin–orbit coupling. The plasma frequency is Drude's, unscreened. All electrons are taken to have one mean free path λ, which isn't calculated. Correlations that make electrons heavier are left out."], "values": {"plasma_frequency_eV": 4.84, "rms_fermi_velocity_1e5_m_per_s": 7.16, "resistivity_times_mean_free_path_1e-16_ohm_m2": 16.4, "lowest_plasma_frequency_eV": 4.24, "highest_plasma_frequency_eV": 5.44, "resistivity_times_mean_free_path_along_best_axis_1e-16_ohm_m2": 14.7, "resistivity_times_mean_free_path_along_worst_axis_1e-16_ohm_m2": 18.9}, "structure": {"cell": {"a": 3.666, "b": 7.649, "c": 13.576}, "sites": [["Mg", "2a", 0, 0, 0], ["Mg", "4j", 0.5, 0, 0.392], ["Pt", "4h", 0, 0.2051, 0.5], ["Pt", "4i", 0, 0, 0.2258], ["Ge", "8l", 0, 0.2933, 0.328]], "relaxed_in": "r²SCAN", "starting_structure": "a calculated one from the Alexandria database"}, "ground_state": {"method": "r²SCAN", "program": "dft", "energy_above_hull_meV_per_atom": 67, "magnetic_order": "none"}, "notes_on_the_results": {"notes": ["The plasma frequency is 5.44 eV along c, 4.78 along a and 4.24 along b, with a root mean square of 4.84. On their own k-mesh, these sums have 0.30 states per eV and atom at the Fermi level.", "The resistivity times λ is 14.7 × 10⁻¹⁶ Ω m² along c, 16.0 along a and 18.9 along b, with a harmonic mean of 16.4."]}, "run_times": {"this_property": ["r²SCAN single point with band energies, 11 runs (11 atoms, 225 k-points): from 7 s (bands at 76 k-points) to 45 s (bands at 1,272 k-points) on 16 vCPUs (AMD EPYC), summing to 4.6 min.", "BoltzTraP2, band interpolation and Boltzmann transport, 4 runs (11 atoms): from 11 s (6 bands, 498 irreducible k-points) to 13 s (6 bands, 1,272 irreducible k-points) on 4 vCPUs (AMD EPYC), summing to 48 s.", "BoltzTraP2, band interpolation and Boltzmann transport (11 atoms, 6 bands, 3,875 irreducible k-points): 53 s on 32 vCPUs (AMD EPYC).", "Together these used 1.8 vCPU-hours."]}}